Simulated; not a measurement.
{"formula": "PbMn3(CO3)4", "space_group": "R32", "property": "magnetic ground state among collinear orders", "method": {"name": "r²SCAN+U (U = 1.7 eV on Mn)", "program": "dft", "known_error": "On oxides and halides with a U in our tests, it told rightly whether a magnet has a net moment or is an antiferromagnet in 158 of 184, missed measured ordered moments by 0.3 μB on average, and gave an order to 10 of 11 that really have none. Its competing phases and elements may have used any of our builds. Put on one zero, their energies agreed within 0.13 meV per atom in nine of ten, but about one magnetic run in fifty ended in another state."}, "notes": ["The moments are spins alone, and a site's is that within a sphere whose radius is about 0.4 of its atom's shortest bond.", "The values with spin–orbit coupling rest on a further run, with no atom moved and the spins started along c. All the others leave it out.", "In our tests on oxides of divalent Mn or Ni, the gap in r²SCAN with a U was mostly too narrow, by up to 1.8 eV.", "With spin–orbit coupling a gap in r²SCAN+U is usually too narrow, so it needn't be nearer the real one than the gap without."], "caution": "Some of these results are doubtful; see the notes after them.", "structure": {"cell": {"a": 9.841, "c": 8.22}, "sites": [["Pb", "3a", 0, 0, 0], ["Mn", "9d", 0.5401, 0, 0], ["C", "3b", 0, 0, 0.5], ["C", "9e", 0.4579, 0, 0.5], ["O", "9e", 0.5891, 0, 0.5], ["O", "9e", 0.869, 0, 0.5], ["O", "18f", 0.0042, 0.2079, 0.1853]], "relaxed_in": "r²SCAN+U (U = 1.7 eV on Mn)", "starting_structure": "a calculated one from the Alexandria database"}, "values": {"magnetic_order": "antiferromagnetic", "kind_of_order_is_decided_in_this_method": true, "net_moment_μB_per_formula_unit": 0.0, "site_moments_μB": {"Mn": [4.24, -4.24]}, "with_spin_orbit": {"sizes_of_spin_moments_μB": {"Mn": 4.24}}, "without_it_on_the_same_k_points": {"sizes_of_spin_moments_μB": {"Mn": 4.25}}, "list_of_orders": [{"order": "the ground state's order (spins opposed in none of the Mn–Mn pairs at 3.49 Å, 2/3 at 4.46 Å and 2/3 at 4.97 Å)", "energy_meV_per_magnetic_atom": -3.5}, {"order": "spins opposed in 1/3 of the Mn–Mn pairs at 3.49 Å, 1/3 at 4.46 Å and 2/3 at 4.97 Å", "energy_meV_per_magnetic_atom": -3.2}, {"order": "spins opposed in 1/3 of the Mn–Mn pairs at 3.49 Å, all at 4.46 Å and 2/3 at 4.97 Å", "energy_meV_per_magnetic_atom": -2.5}, {"order": "spins opposed in 2/3 of the Mn–Mn pairs at 3.49 Å, none at 4.46 Å and 2/3 at 4.97 Å", "energy_meV_per_magnetic_atom": -1.7}, {"order": "spins opposed in all of the Mn–Mn pairs at 3.49 Å, all at 4.46 Å and none at 4.97 Å", "energy_meV_per_magnetic_atom": -0.9}, {"order": "parallel spins", "energy_meV_per_magnetic_atom": 0}]}, "ground_state": {"method": "r²SCAN+U", "program": "dft", "energy_above_hull_meV_per_atom": 16}, "notes_on_the_results": {"notes": ["By their coarse meshes of k-points, the list's energies can be several meV off.", "Spins are parallel out to 3.49 Å, and opposed in 2/3 of the Mn–Mn pairs at 4.46 Å and in 2/3 at 4.97 Å. The spins form (110) layers 1.9 to 3.1 Å apart, two up and two down.", "This is the lowest state found from nine collinear starts. The list's distances and energies, per Mn, are from rougher runs with fewer k-points, on the structure relaxed from parallel spins. With the full k-points, and relaxed only where that promised a gain, this state lies 3.5 meV per Mn below parallel spins. Relaxing this order promised next to no gain, so its structure is the one to which the parallel start relaxed. The list leaves out further states, from −1.1 up.", "The ground state's band edges weren't searched for again with spin–orbit coupling, so its gap with that may be too wide."]}}